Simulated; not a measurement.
{"material": "amorphous SiO₂/largely crystalline HfO₂ with an oxide layer of 75% Zr and 25% Nd", "family": "dipole layers between amorphous silica and largely crystalline hafnia", "design": {"dopant": "Zr", "codopant": "Nd", "share": 25}, "added_cations_1e14_per_cm2": {"Nd": 1.81, "Zr": 5.44}, "method": "Learned potentials made this structure. NEP89 quenched the two films, and PET-MAD relaxed them, and then, with every mass set to 25 u, melted the middle of the stack at 5000 K, held it at 3200 K for 4.5 ps, cooled it to 1400 K in 9 ps and then to 100 K, and relaxed it. r²SCAN in our DFT code at 500 eV (PAW, Γ point, dipole correction) then relaxed it for up to 12 steps, towards 0.12 eV/Å. Atoms tagged 0 stayed where the potentials put them, and those tagged 2 moved as one body. The undoped stacks' and crystalline oxides' values were calculated beforehand in our DFT code, with the same PAW files. A threshold shift is the vacuum step of a blank, which is the same stack with a layer of HfO₂, less this stack's. The learned potential is poor for open 4f shells, so it melted La in place of Nd, and only the DFT relaxation tells the two apart. There Nd is trivalent, with its 4f electrons held in the core, so their levels are left out of the gap.", "check_against_measurements": "This method missed its check: for six elements, differences between mean shifts were 0.32 V off, where 0.25 was allowed and predicting no change gives 0.44. That supports a large change's direction, and not its size. The other quantities are unchecked. No measured shift was compared for Nd. No measured shift was compared for Zr.", "limits": "There is no silicon channel, gate metal or fixed charge, and the layer was put at the interface by hand. The potentials have no explicit long-range electrostatics. PET-MAD's energies favour large dipoles more than r²SCAN's do, so it probably exaggerates differences between layers. The slab's free faces can set its gap. The melt's height is fixed by an assumed volume for each oxide, which the added thickness mostly repeats.", "note": "This is one small glass. Its step scatters from glass to glass by 0.6 to 1.2 V, depending on the layer, so only the mean of many is a prediction. A state's shares are as our DFT code divides it among the atoms, and another division would give other shares.", "caution": "Some of these results are doubtful; see the notes after them.", "zero_of_the_shifts": "The blank only adds HfO₂ to HfO₂, which should shift nothing, yet its vacuum step lies 0.26 ± 0.05 V from that of the stack with no layer, for an unknown cause. So the zero of these shifts is unsure by about that much, and those from the blank were mostly more negative than the measured ones. This layer's mean shift is negative from the blank and positive from the stack with no layer, so the calculation doesn't show which way it moves a threshold.", "threshold_shift_of_all_cells_V": {"mean": -0.208, "standard_error": 0.073, "cells": 128, "mean_from_the_stack_with_no_layer": 0.056}, "r2SCAN": {"vacuum_step_hafnia_less_silica_eV": -1.474, "slab_gap_eV": 4.326, "highest_filled_state_shares": {"O": 0.95, "Si": 0.03, "Hf": 0.01, "Zr": 0.0, "Nd": 0.01}, "lowest_empty_state_shares": {"O": 0.41, "Si": 0.0, "Hf": 0.52, "Zr": 0.06, "Nd": 0.01}, "threshold_shift_V": -0.387, "largest_force_left_eV_per_angstrom": 0.056, "dopants": {"Nd": {"effective_coordination_number": 4.56, "oxygen_bond_angstrom": 2.361, "share_of_its_oxygens_on_Si": 0.2, "share_of_its_oxygens_on_Hf": 0.7}, "Zr": {"effective_coordination_number": 5.15, "oxygen_bond_angstrom": 2.06, "share_of_its_oxygens_on_Si": 0.26, "share_of_its_oxygens_on_Hf": 0.67}}, "Si_O_Si_bridges": 44, "oxygens_on_one_Si": 8, "O_O_bonds": 0}, "structure_from_the_learned_potentials": {"cell_angstrom": [10.5, 10.5, 29.0], "elements": "O O O O Si O Si O O O O O Si O O Si Si Si O Si Si O O O Si O Si O O Si O O O Si O O O O O Si Si O O Si O O O O O Si Si O O O O O O Si Si O Si O O O Si Si O O Si O O Si O Hf Hf O O O O O O O O O O O O Hf O O Hf Hf O O O Hf Hf O O Hf O Hf Hf O Hf Hf Hf Hf O O Hf O Hf O O O O O O O O O O Hf O O O O Hf Hf Hf Hf O O O O Hf O Hf O O Hf O O O O O Zr O O Zr O O Nd O Zr O O O O Zr Zr O O Zr Nd O", "tags": "01001111001000010100011011110001001000001110110010001011111100011010110121211222221112211222122211121112112111222212111121112122211212222221211111111111111111111111111", "positions_angstrom": [[7.958, 3.794, 7.555], [6.215, 8.901, 10.08], [5.118, 6.359, 5.255], [9.864, 5.05, 6.004], [3.046, 9.369, 9.554], [0.881, 3.163, 9.824], [4.569, 4.099, 10.12], [7.792, 0.447, 10.036], [9.252, 0.925, 7.706], [0.346, 1.408, 5.573], [4.402, 3.168, 11.432], [6.62, 9.999, 7.569], [1.799, 3.466, 8.517], [5.679, 4.941, 7.344], [5.818, 0.955, 5.396], [0.173, 7.877, 11.92], [1.825, 1.175, 6.251], [6.743, 10.21, 11.058], [1.164, 7.209, 6.462], [4.845, 2.131, 5.947], [5.746, 4.946, 5.711], [6.075, 3.664, 9.584], [6.911, 2.844, 12.346], [1.703, 10.051, 6.256], [0.932, 0.203, 11.169], [5.58, 0.782, 11.411], [8.113, 6.465, 11.791], [6.653, 6.914, 12.351], [5.318, 7.782, 7.585], [0.31, 5.913, 7.036], [3.46, 8.271, 5.91], [1.073, 1.591, 11.988], [8.858, 8.914, 8.735], [5.643, 9.071, 8.518], [3.429, 8.229, 10.622], [2.117, 8.838, 8.335], [7.311, 4.863, 5.246], [4.976, 3.59, 5.195], [1.847, 2.175, 7.539], [2.095, 8.552, 6.737], [9.381, 7.476, 9.308], [8.827, 2.995, 14.171], [8.41, 5.04, 12.429], [9.296, 1.217, 6.077], [9.141, 7.613, 12.39], [3.313, 3.801, 9.095], [4.357, 10.012, 8.836], [9.771, 6.56, 8.061], [8.27, 6.643, 10.181], [6.4, 3.652, 8.028], [5.002, 7.804, 5.985], [8.697, 2.614, 5.501], [0.181, 7.656, 10.316], [8.28, 0.032, 5.527], [10.31, 0.2, 10.024], [9.482, 2.955, 11.594], [3.413, 5.953, 12.701], [9.019, 0.026, 9.061], [8.368, 3.423, 12.682], [1.06, 6.92, 12.875], [6.719, 10.214, 5.932], [3.318, 1.574, 5.673], [5.481, 2.404, 7.457], [0.626, 9.441, 12.255], [0.581, 3.058, 11.414], [8.514, 4.124, 6.058], [2.327, 0.02, 10.41], [6.064, 8.851, 5.307], [5.409, 2.184, 12.272], [7.301, 9.63, 12.462], [1.253, 4.799, 7.768], [1.93, 5.503, 13.108], [6.211, 2.462, 21.982], [8.513, 9.562, 19.672], [7.676, 2.46, 23.374], [2.254, 3.78, 16.914], [10.092, 2.545, 18.15], [0.958, 5.963, 21.985], [0.959, 9.467, 21.981], [0.961, 2.466, 21.991], [8.934, 9.476, 21.784], [3.722, 7.716, 23.74], [7.58, 0.995, 19.495], [1.916, 9.53, 18.32], [4.429, 8.843, 17.824], [6.528, 4.208, 23.804], [3.685, 9.477, 21.785], [4.343, 9.023, 15.688], [5.083, 2.43, 18.115], [3.721, 4.214, 23.751], [5.098, 7.711, 22.275], [7.681, 5.96, 23.373], [10.07, 5.977, 18.356], [1.284, 7.715, 23.793], [8.937, 2.464, 21.792], [5.092, 0.713, 22.274], [6.003, 4.275, 18.0], [4.492, 0.619, 20.114], [8.267, 6.94, 14.782], [10.342, 0.716, 22.276], [7.03, 9.538, 18.213], [6.144, 7.727, 18.13], [3.585, 9.292, 19.592], [6.534, 7.711, 23.8], [3.458, 5.957, 19.674], [6.647, 0.931, 17.499], [7.681, 9.464, 23.37], [3.728, 2.494, 19.661], [10.078, 0.742, 20.116], [2.23, 1.678, 18.697], [2.431, 5.963, 23.37], [6.208, 9.462, 21.985], [2.429, 2.464, 23.379], [8.968, 4.215, 23.748], [2.353, 4.196, 19.724], [1.277, 0.713, 23.803], [5.194, 0.402, 16.247], [4.762, 6.044, 18.074], [4.898, 7.731, 20.09], [10.094, 4.212, 20.166], [8.968, 0.712, 23.749], [10.054, 7.734, 20.186], [4.888, 4.275, 20.006], [8.628, 5.962, 19.743], [6.525, 0.713, 23.799], [2.066, 6.1, 18.011], [3.719, 0.716, 23.747], [1.28, 4.217, 23.805], [10.346, 7.716, 22.272], [8.722, 2.626, 19.681], [0.771, 7.786, 18.547], [10.345, 4.212, 22.279], [7.541, 7.662, 19.728], [8.935, 5.966, 21.788], [8.973, 7.717, 23.741], [3.688, 5.96, 21.788], [2.43, 9.467, 23.369], [3.686, 2.468, 21.793], [5.093, 4.209, 22.279], [2.829, 10.298, 15.162], [6.209, 5.959, 21.988], [0.882, 4.264, 18.279], [7.501, 4.267, 19.662], [0.308, 0.927, 16.212], [4.867, 4.354, 16.215], [9.968, 4.388, 16.328], [0.142, 7.593, 16.472], [9.226, 2.378, 16.043], [2.991, 7.55, 15.745], [4.962, 8.374, 13.705], [6.954, 8.257, 13.99], [2.318, 7.665, 19.967], [4.762, 2.002, 13.714], [0.962, 9.258, 15.104], [6.223, 8.172, 16.0], [9.168, 6.182, 16.346], [7.551, 2.93, 17.41], [4.745, 5.671, 10.434], [9.857, 9.406, 18.232], [1.26, 4.315, 12.197], [3.18, 5.534, 16.263], [4.609, 7.13, 11.752], [2.03, 5.068, 14.638], [8.056, 0.77, 16.144], [0.603, 0.641, 18.246], [3.707, 2.095, 15.655], [7.464, 6.032, 17.654]]}, "structure_after_r2SCAN": {"cell_angstrom": [10.5, 10.5, 29.0], "elements": "O O O O Si O Si O O O O O Si O O Si Si Si O Si Si O O O Si O Si O O Si O O O Si O O O O O Si Si O O Si O O O O O Si Si O O O O O O Si Si O Si O O O Si Si O O Si O O Si O Hf Hf O O O O O O O O O O O O Hf O O Hf Hf O O O Hf Hf O O Hf O Hf Hf O Hf Hf Hf Hf O O Hf O Hf O O O O O O O O O O Hf O O O O Hf Hf Hf Hf O O O O Hf O Hf O O Hf O O O O O Zr O O Zr O O Nd O Zr O O O O Zr Zr O O Zr Nd O", "tags": "01001111001000010100011011110001001000001110110010001011111100011010110121211222221112211222122211121112112111222212111121112122211212222221211111111111111111111111111", "positions_angstrom": [[7.958, 3.794, 7.555], [6.207, 8.912, 10.064], [5.118, 6.359, 5.255], [9.864, 5.05, 6.004], [3.02, 9.415, 9.543], [0.831, 3.104, 9.744], [4.531, 4.11, 10.06], [7.738, 0.48, 9.983], [9.252, 0.925, 7.706], [0.346, 1.408, 5.573], [4.257, 3.178, 11.346], [6.62, 9.999, 7.569], [1.799, 3.466, 8.517], [5.679, 4.941, 7.344], [5.818, 0.955, 5.396], [0.084, 7.923, 11.834], [1.825, 1.175, 6.251], [6.671, 10.261, 10.995], [1.164, 7.209, 6.462], [4.845, 2.131, 5.947], [5.746, 4.946, 5.711], [6.051, 3.668, 9.576], [6.733, 2.895, 12.19], [1.703, 10.051, 6.256], [0.875, 0.255, 11.139], [5.463, 0.796, 11.284], [8.004, 6.517, 11.719], [6.54, 6.997, 12.224], [5.318, 7.782, 7.585], [0.31, 5.913, 7.036], [3.46, 8.271, 5.91], [0.912, 1.656, 11.952], [8.858, 8.914, 8.735], [5.643, 9.071, 8.518], [3.339, 8.255, 10.601], [2.117, 8.838, 8.335], [7.311, 4.863, 5.246], [4.976, 3.59, 5.195], [1.847, 2.175, 7.539], [2.095, 8.552, 6.737], [9.347, 7.473, 9.279], [8.695, 2.917, 13.891], [8.268, 5.074, 12.339], [9.296, 1.217, 6.077], [9.051, 7.673, 12.279], [3.304, 3.815, 9.024], [4.357, 10.012, 8.836], [9.771, 6.56, 8.061], [8.213, 6.646, 10.112], [6.4, 3.652, 8.028], [5.002, 7.804, 5.985], [8.697, 2.614, 5.501], [0.161, 7.667, 10.256], [8.28, 0.032, 5.527], [10.261, 0.209, 10.006], [9.296, 3.001, 11.334], [3.256, 5.886, 12.595], [8.978, 0.029, 9.042], [8.204, 3.443, 12.453], [0.953, 6.986, 12.81], [6.719, 10.214, 5.932], [3.318, 1.574, 5.673], [5.481, 2.404, 7.457], [0.541, 9.481, 12.214], [0.404, 3.084, 11.289], [8.514, 4.124, 6.058], [2.282, 0.068, 10.398], [6.064, 8.851, 5.307], [5.261, 2.18, 12.159], [7.234, 9.75, 12.421], [1.253, 4.799, 7.768], [1.739, 5.515, 12.95], [5.815, 2.422, 21.61], [8.159, 9.503, 19.322], [7.28, 2.42, 23.003], [2.055, 3.707, 16.674], [9.789, 2.467, 17.8], [0.562, 5.923, 21.613], [0.562, 9.427, 21.61], [0.565, 2.426, 21.62], [8.538, 9.436, 21.412], [3.326, 7.676, 23.369], [7.238, 0.955, 19.173], [1.56, 9.462, 17.92], [4.063, 8.78, 17.493], [6.132, 4.168, 23.432], [3.289, 9.437, 21.414], [4.016, 9.022, 15.38], [4.733, 2.396, 17.733], [3.324, 4.174, 23.38], [4.702, 7.671, 21.904], [7.284, 5.919, 23.002], [9.736, 5.934, 18.022], [0.887, 7.675, 23.422], [8.54, 2.423, 21.421], [4.696, 0.673, 21.902], [5.678, 4.239, 17.655], [4.152, 0.581, 19.745], [8.007, 6.991, 14.544], [9.946, 0.676, 21.905], [6.654, 9.501, 17.915], [5.792, 7.683, 17.818], [3.209, 9.263, 19.226], [6.137, 7.67, 23.428], [3.092, 5.915, 19.325], [6.318, 0.892, 17.204], [7.284, 9.424, 22.999], [3.37, 2.453, 19.291], [9.719, 0.68, 19.757], [1.89, 1.566, 18.385], [2.034, 5.923, 22.999], [5.812, 9.422, 21.614], [2.033, 2.424, 23.007], [8.572, 4.174, 23.376], [1.991, 4.15, 19.401], [0.88, 0.673, 23.431], [4.871, 0.343, 15.992], [4.418, 5.997, 17.731], [4.512, 7.694, 19.739], [9.731, 4.163, 19.788], [8.571, 0.672, 23.377], [9.672, 7.7, 19.822], [4.524, 4.237, 19.637], [8.262, 5.916, 19.378], [6.129, 0.673, 23.428], [1.724, 6.048, 17.664], [3.322, 0.676, 23.376], [0.884, 4.177, 23.434], [9.949, 7.676, 21.9], [8.364, 2.595, 19.302], [0.42, 7.734, 18.2], [9.948, 4.172, 21.908], [7.17, 7.608, 19.398], [8.539, 5.925, 21.416], [8.576, 7.677, 23.369], [3.292, 5.92, 21.416], [2.033, 9.427, 22.997], [3.289, 2.428, 21.422], [4.696, 4.169, 21.907], [2.559, 10.33, 14.876], [5.813, 5.918, 21.617], [0.557, 4.206, 17.922], [7.138, 4.222, 19.343], [-0.029, 0.805, 15.872], [4.61, 4.33, 15.861], [9.707, 4.313, 16.032], [-0.148, 7.515, 16.141], [8.93, 2.272, 15.745], [2.676, 7.532, 15.406], [4.748, 8.418, 13.457], [6.746, 8.359, 13.861], [1.948, 7.626, 19.611], [4.622, 1.965, 13.589], [0.713, 9.196, 14.836], [5.901, 8.133, 15.757], [8.896, 6.104, 16.039], [7.26, 2.882, 17.126], [4.692, 5.682, 10.345], [9.49, 9.343, 17.868], [1.012, 4.41, 11.996], [2.924, 5.504, 15.978], [4.478, 7.105, 11.689], [1.722, 4.987, 14.444], [7.71, 0.7, 15.832], [0.247, 0.559, 17.914], [3.435, 2.045, 15.438], [7.136, 5.97, 17.332]]}, "notes_on_the_results": {"known_limit": "Where our DFT code holds a lanthanide's 4f shell in the core, it uses pslibrary's PAW files with an added f projector. That projector was set by agreement with VASP, so a repeat in VASP isn't wholly independent. "}, "run_times": ["melt and quench of 2 cells with the learned potential PET-MAD, 64 runs (167 atoms): 2,151 to 5,577 s each on 4 vCPUs (AMD EPYC, Intel Xeon).", "r²SCAN relaxation in our DFT code, 128 runs (167 atoms): 138 to 775 s each on 16 vCPUs (AMD EPYC, Intel Xeon).", "HSE06 single point in our DFT code, 4 runs (167 atoms): 468 to 963 s each on 16 vCPUs (AMD EPYC, Intel Xeon)."]}